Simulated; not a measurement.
{"reaction": "FeF → Fe + F", "what": "Loss of F from iron monofluoride as a radical, in the gas", "about": "Each species is calculated as one uncharged molecule in vacuum, in its lowest form found, whatever its form in a real solid, liquid or vapour. Molecules are chosen to fill series, and some have never been made.", "series": ["Loss of F from MF as a radical, in the gas", "Loss of X from FeX as a radical, in the gas", "Loss of F from FeFₙ as a radical, in the gas"], "method": {"program": "The DFT code, in Gaussian basis sets, with all electrons and scalar relativity (X2C).", "structures": "Shapes, conformers and spins were searched with the learned potential OrbMol-v2. The lowest few of each spin were then relaxed in PBE0-D3(BJ), which also gave the harmonic vibrations. That used x2c-TZVPPall on C and H, and the energies' basis on other atoms.", "energies": "Single points on those structures, each with a search for lower electronic states, in x2c-TZVPPall (quadruple zeta from K on) with added diffuse functions, and with no counterpoise correction. Open shells are unrestricted, and so is a singlet where that lowers it. Each species has the spin that is lowest in ωB97M-V, which is the main method. ωB97M(2) is a double hybrid. Its second-order term can fail badly for a partly filled d shell, above all in the first row.", "CCSD(T)": "On restricted Hartree–Fock orbitals, in x2c-TZVPPall, plus MP2's change on going to x2c-QZVPPall with added diffuse functions. Hf to Hg instead have cc-pwCVTZ-PP and cc-pwCVQZ-PP, with core potentials. The valence is correlated, with any shells just under it, and the rest is frozen. It isn't extrapolated to a complete basis.", "thermal_terms": "An ideal gas at 1 bar, of rigid rotors with PBE0-D3(BJ)'s unscaled harmonic vibrations. The entropy of modes under about 100 cm⁻¹ is damped by Grimme's formula. Only one conformer counts, so entropies and free energies of floppy molecules are rough. All the methods share these terms, and the spin–orbit shift.", "charges_and_bond_orders": "Intrinsic charges and spin populations come from the DFT code's own form of intrinsic atomic orbitals, and bond orders are Wiberg–Mayer indices in similar orbitals.", "spin_orbit_coupling": "Only degenerate radicals' first-order lowering is counted, from their PBE0 orbitals, or for a free atom from the DFT code's built-in PBE atom."}, "check_against_measurements": "On 30 measured transition metals' bond enthalpies (nearly all to F, Cl or methyl, and none of them to Zr or Hf), ωB97M-V is off by a mean of 18 kJ/mol (4.8%), and passes the marks that were set beforehand. Its changes between like molecules are 23% off, and 47 of the 49 clear ones have the right sign. The other methods' mean errors are PBE0-D3(BJ) 3.7%, r²SCAN-D4 6.2%, ωB97M(2) 5.3%, CCSD(T) 3.8% on 25. CCSD(T)'s leaves out 1 case with a free Cu atom or opposed spins, withheld by a rule made after this check showed that such values can be far off.", "check_of_the_search": "Of 139 random reactions that were searched again, with 2.5 times the effort and other random starts, 0 of 263 species and 2 of 32 saddles came out over 4 kJ/mol lower. The largest fall in a barrier was 41 kJ/mol (13%). The reaction enthalpies moved by a mean of 0.1 kJ/mol (0.04%). That leaves out 1 whose repeat hadn't ended.", "doubts": ["Some of these results are doubtful; see the notes after them."], "products_less_reactants": {"enthalpy_at_298_K_kJ_per_mol": {"ωB97M-V": 437.8, "PBE0-D3(BJ)": 464.1, "r²SCAN-D4": 491.5, "ωB97M(2)": 457.6, "CCSD(T)": 448.7}, "agreement": "The 5 values agree on its sign. They span 54 kJ/mol, or 12% of ωB97M-V's.", "its_parts_kJ_per_mol": {"ωB97M-V electronic energy": 440.9, "spin–orbit shift": -2.0, "PBE0-D3(BJ) zero-point energy": -3.9, "heating to 298 K": 2.8}, "PBE0-D3(BJ)_entropy_at_298_K_J_per_mol_K": 98, "ωB97M-V_Gibbs_energy_at_1_bar_kJ_per_mol": {"298 K": 409, "500 K": 388, "700 K": 368}, "D3(BJ)_dispersion's_part_of_PBE0's_value_kJ_per_mol": 0.9}, "the_broken_bond_in_PBE0-D3(BJ)": {"ligand": "F", "distances_Å": {"Fe–F": 1.777}, "bond_order": 0.5, "relaxed_force_constant_N_per_m": 362, "ligand's_intrinsic_charge_e": -0.77, "ligand's_Bader_charge_e": -0.74, "electronic_energy_to_part_the_unrelaxed_fragments_kJ_per_mol": 466, "their_relaxation_afterwards_kJ_per_mol": {"the rest": 0, "the ligand": 0}}, "ceilings_on_the_rate": {"method": "A rough ceiling, as no path was searched: the equilibrium constant, times the rate at which the two products would rejoin if every collision of hard spheres 5 Å across did so, and at most kT/h. A barrier to rejoining, a change of spin or the need to line up makes the real rate lower, perhaps by powers of ten. It's the forward rate alone, in the high-pressure limit, so a small molecule at a reactor's pressure can be far slower, and a surface far faster. The rates aren't checked against measurements, and an error of 10 kJ/mol changes one 8-fold at 300 °C. The methods share their entropies, whose error can be tenfold too, and isn't in the spread.", "200 °C": {"log10_of_the_rate_per_s": {"ωB97M-V": -33.2, "PBE0-D3(BJ)": -36.1, "r²SCAN-D4": -39.1, "ωB97M(2)": -35.3, "CCSD(T)": -34.4}, "spread_across_methods_in_powers_of_ten": 5.9, "in_ωB97M-V": {"set_by": "the products' parting", "ΔH_kJ_per_mol": 439, "log10_of_the_prefactor_of_exp(−ΔH/RT)_per_s": 15.3}}, "300 °C": {"log10_of_the_rate_per_s": {"ωB97M-V": -24.7, "PBE0-D3(BJ)": -27.1, "r²SCAN-D4": -29.6, "ωB97M(2)": -26.5, "CCSD(T)": -25.7}, "spread_across_methods_in_powers_of_ten": 4.9, "in_ωB97M-V": {"set_by": "the products' parting", "ΔH_kJ_per_mol": 440, "log10_of_the_prefactor_of_exp(−ΔH/RT)_per_s": 15.4}}, "400 °C": {"log10_of_the_rate_per_s": {"ωB97M-V": -18.8, "PBE0-D3(BJ)": -20.8, "r²SCAN-D4": -23.0, "ωB97M(2)": -20.3, "CCSD(T)": -19.7}, "spread_across_methods_in_powers_of_ten": 4.2, "in_ωB97M-V": {"set_by": "the products' parting", "ΔH_kJ_per_mol": 441, "log10_of_the_prefactor_of_exp(−ΔH/RT)_per_s": 15.4}}}, "species": [{"species": "FeF", "name": "iron monofluoride", "formula": "FFe", "spin": "sextet", "⟨S²⟩_in_ωB97M-V": 8.754, "spins_tried": ["doublet", "quartet", "sextet"], "electronic_energies_of_other_low_spins_over_this_one_kJ_per_mol": {"broken-symmetry quartet (a mixture of spins, with ⟨S²⟩ = 4.41 in ωB97M-V)": {"ωB97M-V": 2.1, "PBE0-D3(BJ)": 32.6, "r²SCAN-D4": 28.3, "ωB97M(2)": 22.8}}, "starts_relaxed": {"by the learned potential": 26, "by DFT, until clearly higher": 3}, "in_PBE0-D3(BJ)": {"bonds_to_the_centre": [{"ligand": "F", "count": 1, "distances_Å": {"Fe–F": 1.777}, "bond_order": 0.5, "relaxed_force_constant_N_per_m": 362, "ligand's_intrinsic_charge_e": -0.77}], "centre's_charge_e": {"intrinsic": 0.77, "Bader": 0.74}, "centre's_intrinsic_spin_population": 4.77, "dipole_moment_D": 2.17, "highest_filled_level_eV": -5.96, "orbital_gap_eV": 2.97, "zero_point_energy_kJ_per_mol": 3.9, "entropy_at_298_K_J_per_mol_K": 241, "strongest_harmonic_infrared_bands_[cm⁻¹,km/mol]": [[658, 129]], "atoms_Å": "Fe 0.000 0.000 0.000; F 0.114 0.499 1.701"}}, {"species": "Fe", "name": "iron atom", "formula": "Fe", "spin": "quintet", "⟨S²⟩_in_ωB97M-V": 6.007, "spins_tried": ["singlet", "triplet", "quintet"], "in_PBE0-D3(BJ)": {"centre's_intrinsic_spin_population": 4.0, "dipole_moment_D": 0.0, "highest_filled_level_eV": -5.48, "orbital_gap_eV": 3.01, "zero_point_energy_kJ_per_mol": 0.0, "entropy_at_298_K_J_per_mol_K": 180, "atoms_Å": "Fe 0.000 0.000 0.000"}}, {"species": "F", "name": "fluorine atom", "formula": "F", "smiles": "[F]", "spin": "doublet", "⟨S²⟩_in_ωB97M-V": 0.752}], "notes_on_the_results": {"doubts": ["In ωB97M-V the broken-symmetry quartet (a mixture of spins, with ⟨S²⟩ = 4.41 in ωB97M-V) of FeF is only 2 kJ/mol higher, which is too little to be sure of its spin."]}, "run_times": ["search over shapes, conformers and spins, with the learned potential OrbMol-v2 (2 atoms): 14 s on 4 vCPUs (AMD EPYC).", "PBE0-D3(BJ) relaxations and vibrations, in the DFT code, 3 runs (1 to 2 atoms): 4 to 190 s each on 4 vCPUs (AMD EPYC).", "single points in four functionals, with PBE0's charges and bond orders, in the DFT code, 4 runs (1 to 2 atoms): 3 to 75 s each on 4 vCPUs (AMD EPYC).", "CCSD(T) in a triple-zeta basis, and MP2 in a quadruple-zeta one, in the DFT code, 3 runs (1 to 2 atoms): 4 to 31 s each on 4 vCPUs (AMD EPYC).", "PBE0-D3(BJ) single points of the two unrelaxed fragments, in the DFT code (1 atoms): 10 s on 4 vCPUs (AMD EPYC)."]}